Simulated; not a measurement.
{"formula": "KRhO2", "space_group": "P6_3/mmc", "property": "relaxed structure and formation energy", "method": {"name": "r²SCAN", "program": "dft", "known_error": "On oxides and halides in our tests, it missed measured formation enthalpies by 0.07 eV per atom and volumes by 1% on average. Its competing phases and elements may have used any of our builds. Put on one zero, their energies agreed within 0.13 meV per atom in nine of ten, but about one magnetic run in fifty ended in another state."}, "notes": ["A learned potential took the relaxation's first steps, and DFT finished it. No distortion of lower symmetry was looked for, except any that an order of spins or orbitals brings, so the crystal may be unstable against one.", "The hull is built from a list of measured and predicted phases of these elements, in the same method. Most of those were relaxed by a learned potential and then loosely by DFT, which in a few left the potential's cell as it was.", "In our tests the cohesive energies of 22 transition metals missed by 0.4 eV per atom on average, and a compound carries its elements' errors in proportion.", "The formation energy is relative to bcc K, fcc Rh and O₂ molecules.", "In our tests on compounds of Rh, Ir, Pd, Pt or Au with oxygen or a halogen, the gap in r²SCAN was typically 30 to 50% narrower than HSE06's, which may itself be too wide."], "structure": {"cell": {"a": 3.191, "c": 11.394}, "sites": [["K", "2c", "1/3", "2/3", 0.25], ["Rh", "2a", 0, 0, 0], ["O", "4f", "1/3", "2/3", 0.5851]], "relaxed_in": "r²SCAN", "before_relaxation": {"source": "a calculated one from the Open Quantum Materials Database", "space_group": "P6_3/mmc", "cell": {"a": 3.213, "c": 11.255}, "sites": [["K", "2c", "1/3", "2/3", 0.25], ["Rh", "2a", 0, 0, 0], ["O", "4f", "1/3", "2/3", 0.586]]}}, "values": {"formation_energy_eV_per_atom": -1.278, "energy_above_hull_meV_per_atom": 0, "cohesive_energy_eV_per_atom": 4.27, "band_gap_eV": 1.75, "gap_is_direct": false, "least_direct_gap_eV": 2.03, "density_g_per_cm3": 5.75, "volume_Å3_per_atom": 12.56, "magnetic_order": "none", "dimensions_of_bonding": 3, "is_polar": false, "nearest_neighbours_Å": {"Rh–O": 2.08, "K–O": 2.63}, "neighbours": {"K": "6 O at 2.63 Å [KO₆ trigonal prism]", "Rh": "6 O at 2.08 Å [RhO₆ octahedron, angles 80 to 100°]", "O": "3 Rh at 2.08 Å and 3 K at 2.63 Å"}, "shortest_distances_of_other_pairs_Å": {"K–K": 3.19, "Rh–Rh": 3.19, "K–Rh": 3.39}, "lowest_mixture_of_other_formulas": [{"formula": "K2Rh3O6", "space_group": "C2/m", "share_of_atoms": 0.688, "formation_energy_eV_per_atom": -1.238, "structure_is_from": "Alexandria"}, {"formula": "K4RhO4", "space_group": "C2/m", "share_of_atoms": 0.281, "formation_energy_eV_per_atom": -1.33, "structure_is_by_analogy": true}, {"formula": "Rh", "share_of_atoms": 0.031}], "energy_above_that_mixture_meV_per_atom": -52}, "notes_on_the_results": {"notes": ["Through its 6 O, Rh shares edges with 6 Rh. That count leaves out K.", "Another structure of this formula, one built by analogy with a form of NaRhO₂, in space group R-3m, lies 1 meV per atom below the crystal, which counts as a tie, and has nearly the same volume.", "No moments survive from a start with parallel spins.", "The band gap is indirect, from a point near k = (0.1, 0, 0) to a point near k = (0.31, 0, 0). The least direct gap lies at a point near k = (0.24, 0, 0). Here k is in the reciprocal axes of the conventional cell."]}, "run_times": {"relaxation_and_ground_state": ["The learned potential PET-MAD, first guess at the structure, which DFT may not use (8 atoms): 14 s on 4 vCPUs (AMD EPYC).", "r²SCAN single point, 2 runs (8 atoms): 8 s (98 k-points, spin-polarised) and 11 s (576 k-points) on 4 vCPUs (Intel Xeon).", "r²SCAN relaxation (8 atoms, 98 k-points, 6 steps): 9 s on 4 vCPUs (Intel Xeon).", "r²SCAN single point with band energies, 2 runs (8 atoms, 98 k-points): 8 s (bands at 30 k-points) and 11 s (bands at 80 k-points) on 4 vCPUs (Intel Xeon).", "Together these used 4.1 vCPU-minutes."]}}